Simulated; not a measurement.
{"formula": "K3Bi3UTe8", "space_group": "R-3m", "property": "electric field gradients and quadrupole couplings", "method": {"name": "r²SCAN+rVV10", "program": "dft", "known_error": "In our tests on 74 crystals, none a known magnet or with a U, 83 quadrupole couplings lay typically 10% from the measured ones, but small ones can be far off, and in four salts with nearly degenerate d orbitals Fe's Mössbauer splittings were mostly 1.6 to 3 times too large."}, "notes": ["The gradients are for atoms at rest. Vzz is the tensor's principal value of largest size. A coupling is the size of eQVzz/h, for the isotope's tabulated quadrupole moment Q (Stone, IAEA, INDC(NDS)-0833, 2021, and for Bi arXiv:2503.19488). A site's number counts its element's sites in the structure's order. The gradients are calculated with harder PAW data than usual, which can change the gradients at elements other than Bi by about a tenth.", "Spin–orbit coupling is left out, which can move the gradients at and beside Bi, U and Te. In our tests it moved some heavy elements' by next to nothing, and Bi's in Bi₂Se₃ by over half.", "The remaining notes are on the crystal's structure and ground state.", "A partly filled 5f shell has several states in r²SCAN, and a calculation can end in one that is up to 0.1 eV per atom above the lowest, with another gap and another ranking of the magnetic orders.", "The ground state's moments on uranium are the spins alone, without the orbital moments that spin–orbit coupling brings. The real moments on uranium, and their order, may be quite different, or they may vanish.", "The ground state's band edges weren't searched for again with spin–orbit coupling, so its gap with that may be too wide. The ground state's two gaps alone don't show whether spin–orbit coupling has inverted the bands.", "With moments on an open 5f shell, the gap in r²SCAN+rVV10 was typically one to two thirds of HSE06's in our tests, both without spin–orbit coupling, which may narrow them.", "With spin–orbit coupling a gap in r²SCAN+rVV10 is usually too narrow, unless the bands are inverted, so it needn't be nearer the real one than the gap without.", "r²SCAN+rVV10 can choose the wrong magnetic order, or give one to a crystal that really has none."], "caution": "The crystal's structure or ground state is in some doubt; see the notes after the results.", "values": {"sites": {"K": {"Vzz_1e21_V_per_m2": -0.88, "asymmetry": 0.26, "isotope": "39K", "quadrupole_coupling_size_MHz": 1.29, "highest_NQR_line_MHz": 0.65}, "Bi": {"Vzz_1e21_V_per_m2": 8.55, "asymmetry": 0.72, "Vzz_axis": "at right angles to c", "isotope": "209Bi", "quadrupole_coupling_size_MHz": 87.2, "highest_NQR_line_MHz": 13.9}, "U": {"Vzz_1e21_V_per_m2": null}, "Te1": {"Vzz_1e21_V_per_m2": -2.95, "asymmetry": 0.16}, "Te2": {"Vzz_1e21_V_per_m2": -23.4, "asymmetry": 0.09}}}, "structure": {"cell": {"a": 8.979, "c": 24.775}, "sites": [["K", "9d", 0.5, 0, 0.5], ["Bi", "9e", 0.5, 0, 0], ["U", "3a", 0, 0, 0], ["Te", "6c", 0, 0, 0.2615], ["Te", "18h", 0.1643, 0.8357, 0.0704]], "relaxed_in": "r²SCAN+rVV10", "starting_structure": "a calculated one from the Alexandria database"}, "ground_state": {"method": "r²SCAN+rVV10", "program": "dft", "energy_above_hull_meV_per_atom": 32, "magnetic_order": "antiferromagnetic", "kind_of_order_is_decided_in_this_method": false}, "notes_on_the_results": {"notes": ["In 10²¹ V/m², Vzz comes out as −5.29 (asymmetry 0.39) at U. That isn't given as a value, since the f shell may be partly filled, and this calculation can't be relied on for which of its orbitals are filled.", "By Löwdin's projections, Bi's p orbital along the axis of Vzz holds 0.80 electrons, and the two across it 0.84 each on average. These counts move charge from anions to cations, so they compare only between sites with like neighbours, and to about 0.03 electron. In our tests an imbalance of under 0.2 electron followed the gradient poorly.", "The gradients are those of the magnetic state, whose order, uneven filling of the orbitals or slight distortion can give a site a gradient or an asymmetry that the structure's symmetry forbids. Where it makes a site's atoms differ, the largest is given. Vzz runs from +7.44 to +8.55 at Bi and from −23.4 to −22.7 at Te2. An NQR line leaves out the hyperfine field of that order, which would split it.", "The remaining notes are on the crystal's structure and ground state.", "The magnetic order is undecided, since the lowest states are too close to rank with confidence.", "The gap depends on the order: in r²SCAN+rVV10 and on the same k-points, another state, with a net moment of 2.0 μB per formula unit, has a gap that is 0.12 eV narrower.", "In its magnetic order, a distortion strains the crystal by up to 0.4%, which is averaged out in the structure that is given."]}, "run_times": {"this_property": ["r²SCAN+rVV10 single point with electric field gradients (30 atoms, 36 k-points, spin-polarised, 800 eV cutoff): 26 min on 32 vCPUs (Intel Xeon).", "r²SCAN+rVV10 single point (30 atoms, 36 k-points, spin-polarised): 8.9 min on 16 vCPUs (Intel Xeon).", "Together these used 16 vCPU-hours."]}}